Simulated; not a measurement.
{"formula": "Na3Cr2TiSe6", "space_group": "C2/m", "property": "band gap", "method": {"name": "HSE06, without phonons or spin–orbit coupling", "program": "dft", "known_error": "In our tests on 44 magnetic insulators of 3d metals, HSE06 missed the measured gap, mostly an edge of absorption, by 0.7 eV on average, and was usually too wide."}, "notes": ["The least direct gap is taken within one spin.", "HSE06's band edges were sought on its k-mesh, at points where the ground state's bands lie at or near their edges, and where its own levels pointed to a narrower gap. So a place that symmetry doesn't fix is usually taken from those bands, and is only rough.", "HSE06 can open a false gap in a magnetic chalcogenide, pnictide or intermetallic compound of V, Cr, Fe, Co or Ni that is really a metal, or make a real gap far too wide: in one of our tests three times the measured one.", "Coordinates of k are in the reciprocal axes of the conventional cell.", "The remaining notes are on the crystal's structure and ground state.", "r²SCAN can choose the wrong magnetic order, or give one to a crystal that really has none."], "caution": "The crystal's structure or ground state is in some doubt; see the notes after the results.", "structure": {"cell": {"a": 6.588, "b": 11.272, "c": 7.142, "beta": 107.65}, "sites": [["Na", "2a", 0, 0, 0], ["Na", "4g", 0, 0.3347, 0], ["Cr", "4h", 0, 0.1674, 0.5], ["Ti", "2d", 0, 0.5, 0.5], ["Se", "4i", 0.2273, 0, 0.7058], ["Se", "8j", 0.2399, 0.3307, 0.7069]], "relaxed_in": "r²SCAN", "starting_structure": "a calculated one from the Alexandria database"}, "values": {"band_gap_eV": 1.37, "gap_type": "indirect", "valence_top_at": "zone-boundary point k = (0, 1, 0)", "conduction_bottom_at": "near k = (0.5, 0, −0.5)", "least_direct_gap_eV": 1.54, "least_direct_gap_at": "near k = (0, 0.67, 0)"}, "ground_state": {"method": "r²SCAN", "program": "dft", "energy_above_hull_meV_per_atom": 12, "band_gap_eV": 0.17, "magnetic_order": "ferromagnetic", "kind_of_order_is_decided_in_this_method": false}, "notes_on_the_results": {"notes": ["Both edges belong to the majority spin.", "The remaining notes are on the crystal's structure and ground state.", "The magnetic order is undecided, since the lowest states are too close to rank with confidence.", "The gap depends on the order: in r²SCAN and on the same k-points, another state, with opposed spins and no net moment, has a gap that is 0.08 eV wider.", "Calculated moments can open a gap as narrow as this crystal's in one that is really a metal, as r²SCAN's do in TaSe₂, though a real gap may also be wider."]}, "run_times": {"this_property": ["HSE06 single point with band energies (12 atoms, 30 k-points, bands at 11 k-points, spin-polarised): 75 s on 16 vCPUs (Intel Xeon)."]}}